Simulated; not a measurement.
{"formula": "MgO", "space_group": "Fm-3m", "property": "a dopant's or impurity's charge states, levels and formation energy", "of": {"defect": "Sr on Mg's site"}, "series": ["Guests on Mg's site in MgO (Fm-3m)", "Sr on Mg's site in different crystals"], "results": {"r²SCAN": {"method": {"name": "r²SCAN supercell at one k-point, searched from several starting structures in PBEsol, corrected for its size, and set against HSE06's band edges, with the energies of the states that are stable or nearly so from a larger supercell of 160 atoms", "program": "VASP 6.6.1 for the supercells and the alignment of the band edges, and our DFT code for the host's permittivities, gap in HSE06 and competing phases, with our own scripts for the search, the relaxations and the size correction", "known_error": "As it's run here, against 16 measured levels of s and p elements on a site (12 in Si or Ge), this method was 0.09 eV off on average, or 7% of the gap (34% at worst), where guessing mid-gap is 31% off. That passed our mark. It gave no value for 2 more. The tests of the method as it's run here weren't blind: the calculation, and our rules for which values count, were refined after results on those cases had been seen, though nothing was fitted to them. Localised holes have come out as much as 0.8 eV too deep, which for Zn in Ga₂O₃ was 108% of the measured depth. Formation energies were checked only for 8 interstitial 3d metals in Si, and were 0.43 eV (16%) from measured ones on average, and mostly too low.", "formation_energies": "They are VASP's, all lowered by 0.02 eV, which is our DFT code's difference from it on single points at a charge of 0, each with its own elements. That is because VASP's PAW files here are lighter."}, "values": {"host_band_gap_in_HSE06_eV": 6.54, "stable_charges": [1, 0], "further_charges_may_be_stable": true, "transition_levels": [{"charges": "+1/0", "rests_on": "the carrier's orbital in the distorted cell without it, which avoids self-interaction", "above_valence_band_eV": 0.56, "below_conduction_band_eV": 5.97, "kind": "hole localised at the defect"}], "formation_energy_with_fermi_level_at_valence_band_top_eV": {"+1": 2.27, "0": 2.83}, "formation_energy_with_fermi_level_in_mid_gap_eV": null, "growth_for_these_energies": {"favours_the_defect": "most", "chemical_potentials_from_elements_at_0_K_eV": {"Sr": -0.08, "Mg": -0.11}, "in_equilibrium_with": ["solid SrO from the Materials Project"]}, "unpaired_electrons": {"+1": 1, "0": 0}, "capture_of_a_carrier": {"charge_before": 1, "captures": "electron", "zero_phonon_line_eV": 5.97, "relaxation_energy_eV": 0.85, "mean_phonon_energy_meV": 71, "huang_rhys_factor": 12.0, "classical_barrier_to_nonradiative_capture_eV": 7.77, "emission_peak_if_radiative_eV": 5.13, "emission_width_at_300_K_eV": 0.61}}, "bader_charges": {"method": "Bader's partition of r²SCAN's density in our DFT code, on VASP's structures and spins, in units of e. They are usually much smaller than formal charges.", "by_the_cell's_charge": {"0": {"guest": 1.44, "atom_that_it_replaces": 1.74, "nearest_neighbours": [{"element": "O", "count": 6, "mean_charge": -1.69, "in_the_perfect_crystal": -1.74}]}}}, "second_code": {"method": "Our DFT code repeated the stable states in r²SCAN as single points on VASP's structures and spins, with its own PAW files and its own energies of the elements. It then searched each for a lower electronic state, with the spin free and the atoms held. The structures, the band edges, any change in a larger supercell and any hydrogen-like estimate are taken from the first calculation, so those aren't checked. For a localised carrier only the closed shell at its structure was repeated, since its energy is taken from that.", "levels_above_valence_band": {"(+1/0)": {"VASP_eV": 0.56, "dft_eV": 0.56, "difference_as_percent_of_the_gap": 0.0}}, "search_by_charge": {"0": "It found no state more than 0.05 eV lower."}}}, "HSE06": {"method": {"name": "HSE06 supercell at one k-point, with the atoms relaxed from where r²SCAN left them after a search in PBEsol, and corrected for its size, with r²SCAN's changes of energy in a larger supercell of 160 atoms", "program": "Our DFT code, after the semilocal runs in VASP 6.6.1, with our own scripts for the search, the relaxations and the size correction", "known_error": "As it's run here, against 18 measured levels of s and p elements on a site (13 in Si or Ge), this method was 0.08 eV off on average, or 9% of the gap (36% at worst), and mostly too high, where guessing mid-gap is 32% off. That passed our mark. The tests of the method as it's run here weren't blind: the calculation, and our rules for which values count, were refined after results on those cases had been seen, though nothing was fitted to them. It usually binds a localised hole less deeply than the study in r²SCAN does."}, "values": {"stable_charges": null, "transition_levels": null}}, "DD-RSH-CAM": {"method": {"name": "DD-RSH-CAM supercell at one k-point, with the atoms relaxed from where r²SCAN left them after a search in PBEsol, and corrected for its size, with r²SCAN's changes of energy in a larger supercell of 160 atoms", "program": "Our DFT code, after the semilocal runs in VASP 6.6.1, with our own scripts for the search, the relaxations and the size correction", "known_error": "As it's run here, against 16 measured levels of s and p elements on a site (13 in Si or Ge), this method was 0.10 eV off on average, or 10% of the gap (42% at worst), and mostly too high, where guessing mid-gap is 31% off. That passed our mark. It gave no value for 2 more. The tests of the method as it's run here weren't blind: the calculation, and our rules for which values count, were refined after results on those cases had been seen, though nothing was fitted to them. Localised holes have come out over 1 eV too deep, which for Li in MgO is over 150% of the measured depth."}, "values": {"host_band_gap_eV": 8.53, "stable_charges": [1, 0], "further_charges_may_be_stable": true, "transition_levels": [{"charges": "+1/0", "above_valence_band_eV": 1.2, "below_conduction_band_eV": 7.32}], "capture_of_a_carrier": {"charge_before": 1, "captures": "electron", "zero_phonon_line_eV": 7.32, "relaxation_energy_eV": 1.38, "mean_phonon_energy_meV": 68, "huang_rhys_factor": 20.3, "classical_barrier_to_nonradiative_capture_eV": 6.4, "emission_peak_if_radiative_eV": 5.94, "emission_width_at_300_K_eV": 0.78}}}}, "agreement": "The functionals r²SCAN and DD-RSH-CAM agree that this defect can turn positive (a donor level), and that it is stable at a charge of +1 and 0. A level counts here however deep it is, and needn't dope the crystal. Further charges may be stable in each. The defect has no settled list of charges in HSE06. The one level that can be compared is (+1/0): r²SCAN and DD-RSH-CAM put it 9% and 14% of the way up their gaps, and differ by 5% of the gap. Levels that aren't settled in HSE06 are left out of this comparison, and may differ more. These results aren't independent: the hybrids start from r²SCAN's structures and spins, or from each other's, and try no other charge, and r²SCAN takes HSE06's band edges.", "explaining_quantities": {"about": "These are for the first supercell, and the charges that came out stable, except those whose energy is only an estimate. Each functional relaxes from the last one's structure, and stops once it's predicted to gain under 8 meV more (16 in r²SCAN, after its first step), so distances may be a few hundredths of an Å off its own minimum, or still the last one's. One k-point can split bonds that should be equal, by as much as 6% for a soft centre in a narrow gap, and so a splitting of that size doesn't show a real distortion. A guest's move off its site may be false too. Orbitals are Kohn–Sham ones at the supercell's one k-point, which misses the band edges, and count from that functional's own valence-band top with no correction for the cell's charge, so they aren't transition levels. The nearest atoms needn't all be bonded.", "host_band_edges_on_r²SCAN's_structure_with_the_mean_potentials_aligned": {"r²SCAN": {"valence_band_top_eV": 0.0, "conduction_band_bottom_eV": 5.66}, "HSE06": {"valence_band_top_eV": -0.84, "conduction_band_bottom_eV": 5.7}}, "host_static_permittivity_in_r²SCAN_principal_values": [9.8, 9.8, 9.8], "r²SCAN": {"moments_and_shares": "within VASP's atomic spheres", "nearest_atoms_of_the_replaced_atom_Å": {"O": [2.1, 2.1, 2.1, 2.1, 2.1, 2.1]}, "by_charge": {"+1": {"nearest_atoms_Å": {"O": [2.23, 2.24, 2.28, 2.29, 2.29, 2.29]}, "guest_off_its_site_Å": 0.0, "largest_move_of_a_host_atom_Å": 0.19, "percent_of_the_trapped_carrier_on_the_guest": 8}, "0": {"no_atom_moved_in_this_functional": true, "nearest_atoms_Å": {"O": [2.28, 2.28, 2.28, 2.28, 2.28, 2.29]}, "guest_off_its_site_Å": 0.0, "largest_move_of_a_host_atom_Å": 0.18, "the_cell's_moment_μB": 0, "highest_filled_orbital": {"eV": -0.09, "percent_on_the_guest": 2}, "lowest_empty_orbital": {"eV": 6.4, "percent_on_the_guest": 2}}}}, "HSE06": {"moments_and_shares": "Hirshfeld's and Voronoi's, in our DFT code", "nearest_atoms_of_the_replaced_atom_Å": {"O": [2.1, 2.1, 2.1, 2.1, 2.1, 2.1]}, "by_charge": {"0": {"is_settled": false, "no_atom_moved_in_this_functional": true, "nearest_atoms_Å": {"O": [2.28, 2.28, 2.28, 2.28, 2.28, 2.29]}, "guest_off_its_site_Å": 0.0, "largest_move_of_a_host_atom_Å": 0.18, "the_cell's_moment_μB": 0, "highest_filled_orbital": {"eV": -0.11, "percent_on_the_guest": 1}, "lowest_empty_orbital": {"eV": 7.3, "percent_on_the_guest": 1}}}}, "DD-RSH-CAM": {"moments_and_shares": "Hirshfeld's and Voronoi's, in our DFT code", "nearest_atoms_of_the_replaced_atom_Å": {"O": [2.1, 2.1, 2.1, 2.1, 2.1, 2.1]}, "by_charge": {"+1": {"nearest_atoms_Å": {"O": [2.23, 2.26, 2.28, 2.28, 2.29, 2.29]}, "guest_off_its_site_Å": 0.02, "largest_move_of_a_host_atom_Å": 0.18, "the_cell's_moment_μB": 1, "moment_on_the_guest_μB": 0.05, "highest_filled_orbital": {"eV": -0.21, "percent_on_the_guest": 0}, "lowest_empty_orbital": {"eV": 3.59, "percent_on_the_guest": 6}}, "0": {"nearest_atoms_Å": {"O": [2.29, 2.29, 2.29, 2.29, 2.29, 2.29]}, "guest_off_its_site_Å": 0.0, "largest_move_of_a_host_atom_Å": 0.19, "the_cell's_moment_μB": 0, "highest_filled_orbital": {"eV": -0.13, "percent_on_the_guest": 0}, "lowest_empty_orbital": {"eV": 9.34, "percent_on_the_guest": 1}}}}}, "structure": {"host": {"relaxed_in": "r²SCAN", "relaxed_by": "our DFT code", "cell": {"a": 4.204}, "sites": [["Mg", "4a", 0, 0, 0], ["O", "4b", 0.5, 0.5, 0.5]], "starting_structure": "a measured one from the Crystallography Open Database"}, "defect_in_r²SCAN": {"supercell_vectors_Å": [[-6.306, 4.204, 6.306], [-6.306, -6.306, 4.204], [6.306, 4.204, 6.306]], "the_16_nearest_atoms_from_the_guest_by_charge_Å": {"+1": [["O", 2.23, 0.0, 0.0], ["O", -2.24, 0.0, 0.0], ["O", -0.01, -2.28, 0.01], ["O", -0.01, 0.01, 2.29], ["O", -0.01, 0.0, -2.29], ["O", -0.01, 2.29, 0.0], ["Mg", 0.0, -2.15, -2.15], ["Mg", 0.0, -2.15, 2.15], ["Mg", 0.0, 2.15, -2.15], ["Mg", 0.0, 2.15, 2.15], ["Mg", 2.13, -2.18, 0.0], ["Mg", 2.13, 0.0, -2.18], ["Mg", 2.13, 0.01, 2.18], ["Mg", 2.13, 2.18, 0.0], ["Mg", -2.13, -2.2, 0.0], ["Mg", -2.13, 0.01, 2.2]], "0": [["O", 0.0, 2.28, 0.0], ["O", 0.0, -2.28, 0.0], ["O", 0.0, 0.0, 2.28], ["O", 0.0, 0.0, -2.28], ["O", -2.28, 0.0, 0.0], ["O", 2.29, 0.0, 0.0], ["Mg", 0.0, 2.14, 2.14], ["Mg", 0.0, -2.14, 2.14], ["Mg", 0.0, 2.14, -2.14], ["Mg", 0.0, -2.14, -2.14], ["Mg", -2.14, 0.0, 2.14], ["Mg", -2.14, 0.0, -2.14], ["Mg", -2.14, 2.14, 0.0], ["Mg", -2.14, -2.14, 0.0], ["Mg", 2.14, 2.14, 0.0], ["Mg", 2.14, -2.14, 0.0]]}}}, "notes": {"on all the methods": ["Charges from +1 to −2 were calculated, in a supercell of 78 atoms whose images lie 9.9 Å apart. There, at one mean-value k-point, away from Γ, VASP relaxed 18 defect structures with PBEsol, and then, with r²SCAN, the best at each charge that the defect held. A relaxation stops, often at its first step in the second functional, once it is predicted to gain under 4 meV more in the first or 8 meV in the second (16 after its first step), and that gain is counted. One that runs out of steps may have up to 50 meV left. The size correction (after Kumagai and Oba) uses a static permittivity of 9.8. Of the structures in PBEsol, 4 began from random distortions, at a charge of 0. Where PBEsol left other forms near the best there, the lowest few were relaxed in r²SCAN too. That stage found no clearly lower state that is counted.", "An electron that might trap itself beside it wasn't sought.", "Every value leaves out spin–orbit coupling, which in r²SCAN hardly changes the host's gap.", "The host was relaxed with its symmetry kept. On a coarser k-mesh that both codes took, VASP's gap with the supercell's PAW files differs from our DFT code's in HSE06 by −0.033 eV (−0.5%), and in DD-RSH-CAM by −0.105 eV (−1.2%). The conduction-band bottom is set by our DFT code's gap, so depths below it from VASP's cells would change by as much against VASP's own.", "DD-RSH-CAM's share of exact exchange comes from the electronic permittivity in r²SCAN, and wasn't made self-consistent. Fitted to the screening in the random-phase approximation on r²SCAN's bands, its inverse range is 1.47 Å⁻¹.", "The search can still miss a lower structure. In 91 settled defects of a random sample, twelve further random starting structures at each charge that they held lowered the least energy at some Fermi level by over 0.1 eV in 11, in r²SCAN's first supercell. The median of those falls was 0.4 eV (17% of the gap), and the largest 1.9 eV. Counting unstable charges too, 27 of 424 states fell by over 0.1 eV. This record's values include no such further random structures.", "To scale any error here, 0.1 eV is 1.5% of this crystal's gap in HSE06. The tests and other runs of ours that the methods' notes cite mostly used earlier builds of the programs."], "on r²SCAN": ["Aligned by the mean electrostatic potential, HSE06's valence-band top lies 0.84 eV below r²SCAN's, and its conduction-band bottom 0.04 eV above r²SCAN's, whose gap is 5.66 eV with the supercell's settings. Unless it is said below, a deep level stays put while those edges move, so its depth changes by that edge's shift.", "With r²SCAN, VASP also relaxed the states that are stable or nearly so in a larger supercell, of 160 atoms whose images lie 12.6 Å apart, and corrected them likewise. That changed their energies by −0.08 eV at +1 with the hole trapped and −0.05 eV at 0. The results include those changes, while the structures and the relaxation that follows a capture are the first cell's. Any other charge takes the change of the nearest one that was repeated without a trapped carrier. Counting from the valence-band top, the first cell alone gave (+1/0) at 0.53 eV.", "At the level (+1/0) the hole is localised on and around one O (one with 5 Mg and 1 Sr neighbours). Its energy is taken from the orbital that it empties, in the distorted cell with that orbital filled, since r²SCAN would spread it out, and moves with the valence-band top from r²SCAN to HSE06.", "At a charge of 0, it has 6 O at 2.28 Å, where Mg had 6 O at 2.10 Å. At a charge of +1 the defect has the localised hole. 47% of its orbital is on one O, with 24% on another O and 8% on one Sr, up to 4.5 Å away. The first O's 5 bonds to Mg, of 1.97 to 2.15 Å, lengthen by between 0.06 and 0.09 Å, and its bond to Sr, of 2.28 Å, shortens by 0.04 Å.", "At a charge of +1 the defect can capture an electron from the conduction-band bottom, which frees 5.97 eV. The atoms then move, by 1.0 amu^½ Å in mass-weighted distance, and give 0.85 eV to phonons, so the emission peaks at 5.13 eV. Of that relaxation, 0.47 eV is the correction for the cell's size, mostly for the ions' polarisation beyond it. The motion and its forces are only those within the cell. By the forces that set off that motion, the phonons' mean energy is 71 meV, and so the Huang–Rhys factor is 12. That makes the band 0.58 eV wide at half its height in the cold, and 0.61 eV at 300 K. The two states' parabolas cross 7.8 eV up, which is the classical barrier to capture without light. Any error in HSE06's gap passes into these energies. Stiff modes rule the phonons' mean energy, so the Huang–Rhys factor is a lower bound. In our tests of an earlier version of this method in GaN, emission peaks were 0.15 to 0.9 eV too low, or 4 to 26% of its gap.", "The search stops at a charge of +1, though the defect may have more electrons to lose. So a level may be missing, and the formation energy too high where the Fermi level is low. Runs beyond it were made, but some didn't settle or moved atoms too far out for this cell.", "By this method a hole also traps itself in the perfect crystal, by 0.33 eV, so no more than the rest of its depth binds it to the defect.", "These numbers aren't settled, and are only for information. In mid-gap the formation energy came out at 2.83 eV.", "O₂ is taken as no richer than at 1000 K and 1 bar, and all else is at 0 K.", "HSE06 often makes so wide a gap too narrow, by a few tenths of an eV or, in the widest, by over 2 eV, so levels may lie further from one edge or both than is given, and one just inside the true gap may be missed. The edges' error also passes into the formation energies of charged states, and of those with a shallow or localised carrier.", "The chemical potentials rest on energies at 0 K in r²SCAN, by our DFT code, of the elements, the host and any competing phases, each relaxed within its symmetry and searched for lower magnetic states in small cells. Those phases were picked from lists of known and predicted crystals by earlier calculations and learned potentials' estimates, so one may have been missed. Unmeasured cells that seem to be only the host with a little of the guest weren't counted.", "The formation energy depends only on the difference between the two chemical potentials, and other pairs may give the same.", "Only the nearest neighbours are listed, so longer bonds may be left out."], "on HSE06": ["Our DFT code then relaxed the perfect cell and two of the defect's structures in HSE06, on the same lattice. The perfect cell's atoms hardly moved. The valence-band top is the perfect cell's highest level, moved by HSE06's step from its k-point to the true top, and the gap of 6.5 eV is HSE06's by our DFT code.", "At each structure's end our DFT code searched for a lower electronic state, with the net spin free. The atoms were held in that search, so it can miss a state that is lower only once they have moved. For the states that count it found none more than 0.03 eV lower.", "With r²SCAN, VASP also relaxed the states that are stable or nearly so in a larger supercell, of 160 atoms whose images lie 12.6 Å apart, and corrected them likewise. That changed their energies by −0.08 eV at +1 and −0.05 eV at 0. HSE06 wasn't run in that cell, and its energies at those charges are given the same changes. Any other charge takes the change of the nearest one that was repeated without a trapped carrier. Where its own hole is spread and not trapped, that state takes the change of the one without it.", "Its levels in HSE06 aren't settled, since the study in r²SCAN, with self-interaction taken out, traps a hole on it, and the hybrid binds it less than that study does, and by under 0.6 eV if at all, starting from a structure from that study.", "Counting from the valence-band top, the study from r²SCAN's energies, in the same gap, has (+1/0) at 0.56 eV. That study's energy at a charge of +1 isn't plain r²SCAN's, whose self-interaction tends to spread a carrier. The trapped hole's energy is taken from its orbital, as calculated in the same structure without that carrier.", "These further numbers aren't settled. By HSE06's own states, at +1 and 0, (+1/0) lies 0.15 eV inside the valence band, and the charge is 0 throughout the gap. The energy of so spread a hole depends on the cell. At its one k-point, the perfect crystal's highest filled level lies 0.12 eV below the valence-band top, and the hole gains up to 0.18 eV by exchange with itself."], "on DD-RSH-CAM": ["Our DFT code then relaxed the perfect cell and two of the defect's structures in DD-RSH-CAM, on the same lattice. The perfect cell's atoms hardly moved. The valence-band top is the perfect cell's highest level, moved by DD-RSH-CAM's step from its k-point to the true top, and the gap of 8.5 eV is DD-RSH-CAM's by our DFT code. DD-RSH-CAM's share of exact exchange falls from 100% at short range to 33% at long range, which is the inverse of the crystal's electronic permittivity, and is half way between at 0.3 Å.", "At each structure's end our DFT code searched for a lower electronic state, with the net spin free. The atoms were held in that search, so it can miss a state that is lower only once they have moved. For the states that count it found none more than 0.03 eV lower.", "With r²SCAN, VASP also relaxed the states that are stable or nearly so in a larger supercell, of 160 atoms whose images lie 12.6 Å apart, and corrected them likewise. That changed their energies by −0.08 eV at +1 and −0.05 eV at 0. DD-RSH-CAM wasn't run in that cell, and its energies at those charges are given the same changes. Any other charge takes the change of the nearest one that was repeated without a trapped carrier. Where its own hole is spread and not trapped, that state takes the change of the one without it.", "As the Fermi level rises through the gap, the defect's charge goes from +1 to 0. (+1/0) lies 1.20 eV above the valence-band top and 7.32 eV below the conduction-band bottom. No negative state was found to be stable in the gap.", "Counting from the valence-band top, the study from r²SCAN's energies, in HSE06's gap of 6.5 eV, has (+1/0) at 0.56 eV. That puts (+1/0) 5.97 eV below HSE06's conduction-band bottom. That study's energy at a charge of +1 isn't plain r²SCAN's, whose self-interaction tends to spread a carrier. The trapped hole's energy is taken from its orbital, as calculated in the same structure without that carrier.", "At a charge of 0, it has 6 O at 2.29 Å, where Mg had 6 O at 2.10 Å. At a charge of +1, with one unpaired electron and 78% of the atoms' spin on one O, it has 6 O at 2.23 to 2.29 Å, where Mg had 6 O at 2.10 Å.", "The defect's own relaxation in DD-RSH-CAM gained 0.18 eV at +1 and 0.01 eV at 0. With self-interaction taken out, the study in r²SCAN traps a hole 0.56 eV from the valence-band top, at a charge of +1. Methods can differ by half an eV or more on such a carrier, even on one structure.", "At a charge of +1 the defect can capture an electron from the conduction-band bottom, which frees 7.32 eV. The atoms then move, by 1.5 amu^½ Å in mass-weighted distance, and give 1.38 eV to phonons, so the emission peaks at 5.94 eV. Of that relaxation, 0.49 eV is the correction for the cell's size, mostly for the ions' polarisation beyond it. The motion and its forces are only those within the cell. By the forces that set off that motion, the phonons' mean energy is 68 meV, and so the Huang–Rhys factor is 20. That makes the band 0.72 eV wide at half its height in the cold, and 0.78 eV at 300 K. The two states' parabolas cross 6.4 eV up, which is the classical barrier to capture without light. Any error in DD-RSH-CAM's gap passes into these energies. Stiff modes rule the phonons' mean energy, so the Huang–Rhys factor is a lower bound. This hybrid's light, as it's calculated here, wasn't checked against measurement.", "The search stops at a charge of +1, though the defect may have more electrons to lose. So a level may be missing where the Fermi level is low. Runs beyond it were made, but some didn't settle or moved atoms too far out for this cell.", "In our tests on oxides of Zn, Cd or main-group metals, DD-RSH-CAM's gap was usually wider than the measured one, in nine of them by 0.7 eV on average. So this gap may be too wide, and levels may lie nearer one edge or both than is given.", "The search can miss holes that are trapped on separate anions, and the hybrid was given a further start for them only where its notes say so, on one choice of atoms. So a state with several holes may lie lower than any here, by some tenths of an eV or more, which would move or add levels on the valence band's side.", "Only the nearest neighbours are listed, so longer bonds may be left out."]}, "run_times": ["HSE06 single point, with a search for lower states, in our DFT code (78 atoms): 170 s on 8 vCPUs (AMD EPYC).", "HSE06 relaxation, with a search for lower states, in our DFT code (78 atoms): 87 s on 8 vCPUs (AMD EPYC).", "HSE06 band edges of the host in our DFT code (2 atoms): 5 s on 16 vCPUs (AMD EPYC).", "HSE06 relaxation, with a search for lower states, in our DFT code, 2 runs (78 atoms): 13 to 18 s each on one H200.", "DD-RSH-CAM single point, with a search for lower states, in our DFT code (78 atoms): 275 s on 8 vCPUs (AMD EPYC).", "DD-RSH-CAM relaxation, with a search for lower states, in our DFT code (78 atoms): 150 s on 8 vCPUs (AMD EPYC).", "DD-RSH-CAM band edges of the host in our DFT code (2 atoms): 6 s on 16 vCPUs (AMD EPYC).", "DD-RSH-CAM relaxation, with a search for lower states, in our DFT code, 2 runs (78 atoms): 25 to 40 s each on one H200.", "DD-RSH-CAM single point, with a search for lower states, in our DFT code (78 atoms): 10 s on one H200.", "r²SCAN single point, with a search for lower states, in our DFT code, 3 runs (78 atoms): 33 to 84 s each on 8 vCPUs (AMD EPYC, Intel Xeon).", "r²SCAN single point of a reference in our DFT code, 2 runs (1 to 2 atoms): 3 to 4 s each on 8 vCPUs (AMD EPYC)."]}